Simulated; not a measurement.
{"formula": "SrCaGe", "space_group": "Pnma", "property": "vacancy", "of": {"defect": "Sr vacancy", "charge": 0}, "method": {"name": "r²SCAN supercell, relaxed in a fixed cell", "program": "dft", "known_error": "In 25 pure metals the vacancy's energy was 0.3 eV from the measured one on average and up to 1.1 eV off, and five vacancies other than O's in compounds with a gap were 0.2 to 1.1 eV too low; no alloy or metallic compound was checked, and of magnetic compounds only two oxides, whose O vacancies were 0.3 and 0.9 eV too high."}, "notes": ["It is in a supercell of 72 atoms that repeats every 12.2 Å.", "In the compound the chemical potential of Sr is at most its element's, and wherever it is lower, the vacancy costs less by as much.", "This functional tends to spread holes that may really be localised, with a distortion and a deep level, and no starting structure was made to localise a single one.", "Only the neutral defect was calculated, though in a crystal with a gap a charged one may cost less."], "structure": {"cell": {"a": 8.123, "b": 4.95, "c": 9.11}, "sites": [["Sr", "4c", 0.0216, 0.25, 0.1789], ["Ca", "4c", 0.1474, 0.25, 0.5748], ["Ge", "4c", 0.2681, 0.25, 0.8953]], "relaxed_in": "r²SCAN", "starting_structure": "a measured one from the Crystallography Open Database"}, "values": {"formation_energy_with_its_atom_put_in_its_element_eV": 2.73, "the_same_with_no_atom_moved_eV": 3.47, "element_as": "fcc Sr (space group Fm-3m, ferromagnetic in r²SCAN, unlike the real metal; the moments lower that metal by about 8 meV per Sr atom)", "change_of_net_moment_muB": 0.0}, "ground_state": {"method": "r²SCAN", "program": "dft", "energy_above_hull_meV_per_atom": 0, "magnetic_order": "none"}, "notes_on_the_results": {"notes": ["Relaxing moves the nearest atoms: 5 Ge by 0.18 Å outwards on average; 6 Ca by 0.05 to 0.42 Å inwards.", "The crystal's gap in r²SCAN is 0.74 eV, and the vacancy leaves 2.0 holes in the valence band or near it. Electrons or holes crowd the band of so small a cell, and an estimate of that, 0.09 eV, has been taken off the energy.", "A learned potential (PET-OMat) gave DFT its first guess, and found no other low minimum by pushing the atoms around this vacancy. From the undistorted crystal, DFT reached the same energy.", "The remaining notes are on the crystal's structure and ground state.", "At its size, the gap in r²SCAN is typically 20 to 40% too narrow, by our tests, and can be under half the real one."]}, "run_times": {"this_property": ["The learned potential PET-OMat, relaxations of a supercell with a vacancy (71 atoms, 1 defect position): 35 s on 16 vCPUs (AMD EPYC).", "r²SCAN relaxation in a fixed cell, 4 runs (4 k-points): from 74 s (72 atoms, 4 steps) to 4.8 min (71 atoms, spin-polarised, 6 steps) on 16 vCPUs (Intel Xeon), summing to 9.1 min.", "r²SCAN single point, 6 runs (71 atoms): from 34 s to 1.8 min (both of those: 4 k-points, spin-polarised) on 16 vCPUs, summing to 7.2 min.", "r²SCAN single point, 2 runs (12 atoms): 12 s (24 k-points) and 30 s (162 k-points) on 4 vCPUs (Intel Xeon).", "Together these used 4.5 vCPU-hours.", "Its runs, timed or not, include those on the perfect crystal, but not any shared ones behind its element's energy."]}}